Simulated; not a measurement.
{"formula": "YbI2", "space_group": "P-3m1", "property": "large polarons", "method": {"name": "r²SCAN+rVV10, by Fröhlich's model and Feynman's solution of it, from the band masses, the Born charges and the vibrations at Γ, with the response to a field in r²SCAN", "program": "dft", "known_error": "In our tests on six simple semiconductors and halides, the electrons' coupling lay within 20% of the value that follows from measurements in five (listed by Devreese, arXiv:cond-mat/0004497) and was half of it in CuCl (whose measured phonon we took from memory), and holes, edges of d or f bands and compounds of Pb, Bi or Po weren't tested."}, "notes": ["Spin–orbit coupling is left out. Where an edge is made of the levels of I, other than s levels, it can change that carrier's mass severalfold, and the other values change with the mass.", "Masses are in electron masses, at the polar phonons' energy from each band edge, and α is the Fröhlich coupling. The model leaves out short-range forces, which can trap a carrier whatever its α.", "The remaining notes are on the crystal's structure and ground state.", "r²SCAN binds trivalent Yb too weakly, by about 0.6 eV for each Yb atom beyond its usual error, and divalent YbCl₂ by 0.4, in our tests against measurement.", "r²SCAN puts ytterbium's filled 4f states too high, so the real gap may be much wider than r²SCAN's.", "The ground state's two gaps alone don't show whether spin–orbit coupling has inverted the bands.", "With spin–orbit coupling a gap in r²SCAN+rVV10 is usually too narrow, unless the bands are inverted, so it needn't be nearer the real one than the gap without."], "caution": "Some of these results are doubtful; see the notes after them.", "values": {"electron_frohlich_coupling": 1.45, "electron_polaron_binding_meV": 22, "electron_polaron_mass_m_e": 0.75, "hole_frohlich_coupling": null, "hole_polaron_binding_meV": null, "hole_polaron_mass_m_e": null, "mean_longitudinal_polar_phonon_meV": 15}, "structure": {"cell": {"a": 4.402, "c": 6.983}, "sites": [["Yb", "1a", 0, 0, 0], ["I", "2d", "1/3", "2/3", 0.256]], "relaxed_in": "r²SCAN+rVV10", "starting_structure": "a calculated one from the Materials Project"}, "ground_state": {"method": "r²SCAN+rVV10", "program": "dft", "energy_above_hull_meV_per_atom": 0, "magnetic_order": "none"}, "notes_on_the_results": {"notes": ["ε∞ is 4.64 and ε₀ is 6.55, and 1/ε∞ − 1/ε₀, as a mean over directions, is 0.0604. The longitudinal polar modes that screen most lie between 14 and 16 meV.", "Electrons, at M: the conductivity mass is 0.52, and α uses ⟨√m⟩² = 0.66. Summed over the polar modes, α is 1.45, and with a mean phonon of 15 meV the length √(ħ/2mω) is 19.6 Å. The polaron is bound by 22.0 meV, and its mass is 0.75. With the band's anisotropy, the coupling is taken to add to the polaron's mass as α = 1.94 would in a round band. By direction and band, the masses run from about 0.24 to 2.2 or more, so one mass stands for them only roughly.", "Holes, at Γ: the conductivity mass is 0.0025, and α uses ⟨√m⟩² = 9.1, over 3 bands. Summed over the polar modes, α is 5.34, and with a mean phonon of 15 meV the length √(ħ/2mω) is 5.3 Å. That is only a few atomic spacings, so the model's values are rough, and the carrier may well trap itself and hop. The polaron is bound by 86.4 meV, and its mass is 0.0044. With the band's anisotropy, the coupling is taken to add to the polaron's mass as α = 2.77 would in a round band. The bands' mixing, which is left out, would make the polaron heavier. By direction and band, the masses run from about 3.1 to 45 or more, so one mass stands for them only roughly. None of these numbers for the holes counts as a value, since in some directions their band turns back short of the energy at which its mass is fitted, which can make the conductivity mass several times too light, and since in r²SCAN+rVV10 another valley at L, or a flat stretch of the band, lies within 0.05 eV of their edge, and the model leaves that out.", "A semilocal functional puts the filled 4f levels of Yb too high, which tends to make the screening too strong. A hole in those levels may really stay on one atom, which the model leaves out.", "With so narrow a calculated gap, ε∞ and a light band's mass can be far off, and the polarons' values with them.", "Spin–orbit coupling more than halves the gap in r²SCAN+rVV10, so these values, which leave it out, may be far off."]}, "run_times": {"this_property": ["r²SCAN+rVV10 finite-difference Γ-point phonons with their ground state (3 atoms, 240 k-points): 30 s on 16 vCPUs (AMD EPYC).", "r²SCAN DFPT permittivity and Born charges with their ground state (3 atoms, 240 k-points, 672-point k-mesh for the field's response in a reduced basis, 960-point k-mesh for the sum of the electric susceptibility): 6.0 min on 4 vCPUs (AMD EPYC).", "r²SCAN+rVV10 single point with band energies, 5 runs (3 atoms, 240 k-points): from 8 s (bands at 56 k-points) to 11 s (bands at 98 k-points) on 4 vCPUs (AMD EPYC), summing to 44 s.", "Together these used 35 vCPU-minutes."]}}